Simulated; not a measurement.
{"formula": "C12H10MnN4O10", "space_group": "C2/c", "property": "Bader charges", "method": {"name": "r²SCAN+rVV10, with Bader's analysis of the density", "program": "our DFT code", "known_error": "In our tests on over 100 crystals, our DFT code's and VASP's mean charges of an element differed by 0.01 e in the median, and by about 0.3 e at most, in perchlorates, where our DFT code's match a calculation with all the electrons."}, "notes": ["Sites are numbered by element in the order of the structure's list, and are given only where an element's atoms differ by 0.05 e or more.", "A Bader charge is not an oxidation state: in a salt it's usually smaller, and in an alloy it also counts how the atoms share the space.", "Our own script averages the atoms' charges, and gives any maximum of the density on a bond between two like atoms of a non-metal or metalloid to those atoms.", "The remaining notes are on the crystal's structure and ground state.", "Without a U, the gap in r²SCAN+rVV10 of a compound with moments on an open d shell can be several times too narrow.", "r²SCAN+rVV10 can choose the wrong magnetic order, or give one to a crystal that really has none."], "caution": "The crystal's structure or ground state is in some doubt; see the notes after the results.", "structure": {"cell": {"a": 14.279, "b": 8.247, "c": 12.837, "beta": 114.11}, "sites": [["Mn", "4e", 0, 0.0112, 0.25], ["C", "8f", 0.0085, 0.1873, 0.9542], ["C", "8f", 0.0174, 0.2754, 0.4687], ["C", "8f", 0.0568, 0.3183, 0.1514], ["C", "8f", 0.1161, 0.1336, 0.9784], ["C", "8f", 0.1599, 0.1885, 0.6743], ["C", "8f", 0.185, 0.2819, 0.5989], ["O", "8f", 0.0851, 0.2071, 0.2245], ["O", "8f", 0.0789, 0.4654, 0.1697], ["O", "8f", 0.1278, 0.0401, 0.9071], ["O", "8f", 0.1427, 0.4405, 0.872], ["O", "8f", 0.186, 0.1846, 0.0687], ["N", "8f", 0.0631, 0.1453, 0.6478], ["N", "8f", 0.1139, 0.3253, 0.4977], ["H", "8f", 0.1196, 0.516, 0.289], ["H", "8f", 0.1365, 0.4676, 0.4222], ["H", "8f", 0.2174, 0.1519, 0.7568], ["H", "8f", 0.2174, 0.3905, 0.9029], ["H", "8f", 0.2628, 0.3237, 0.6215]], "relaxed_in": "r²SCAN+rVV10", "starting_structure": "a measured one from the Crystallography Open Database"}, "values": {"mean_charges_e": {"Mn": 1.57, "C": 0.98, "O": -1.27, "N": -1.31, "H": 0.46}, "charges_of_unlike_sites_e": {"C1": 0.57, "C2": 0.57, "C3": 1.82, "C4": 1.78, "C5": 0.57, "C6": 0.58, "H1": 0.67, "H2": 0.65, "H3": 0.14, "H4": 0.67, "H5": 0.16}, "mean_basin_volumes_Å3": {"Mn": 10.4, "C": 7.2, "O": 16.2, "N": 13.7, "H": 3.0}}, "ground_state": {"method": "r²SCAN+rVV10", "program": "our DFT code", "energy_above_hull_meV_per_atom": 192, "magnetic_order": "antiferromagnetic", "kind_of_order_is_decided_in_this_method": false}, "notes_on_the_results": {"notes": ["The remaining notes are on the crystal's structure and ground state.", "Its volume ends 5% smaller than in the measured structure from which it began. The calculation leaves out thermal and zero-point expansion.", "The magnetic order is undecided, since the lowest states are too close to rank with confidence.", "The gap depends on the order: in r²SCAN+rVV10 and on the same k-points, another state, with a net moment of 5.0 μB per formula unit, has a gap that is 0.09 eV narrower."]}, "run_times": {"this_property": ["Our DFT code, r²SCAN+rVV10 single point with Bader charges (74 atoms, 75 k-points, spin-polarised): 4.1 min on 16 vCPUs (AMD EPYC)."]}}